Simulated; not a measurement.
{"formula": "LiSi2BO6", "space_group": "Ibam", "property": "spin–orbit splittings at the band edges", "method": {"name": "r²SCAN with spin–orbit coupling", "program": "dft", "known_error": "In our tests on 11 semiconductors with no atom heavier than tellurium, r²SCAN's split-off energies were typically 5% under the measured ones (in Carrier and Wei, arXiv:cond-mat/0403409), while its gaps are usually too narrow, and its spin splittings have had only one test against measurement (Sakano et al., arXiv:1205.3005)."}, "notes": ["The bands, and so the gap, were made self-consistent with spin–orbit coupling, with no atom moved.", "The crystal has an inversion, which with time reversal keeps every level twofold, so no band's spins are split.", "Coordinates of k are in the reciprocal axes of the conventional cell.", "The remaining notes are on the crystal's structure and ground state.", "The gap in r²SCAN is typically 20 to 30% too narrow, by our tests."], "caution": "The crystal's structure or ground state is in some doubt; see the notes after the results.", "structure": {"cell": {"a": 5.05, "b": 10.49, "c": 8.563}, "sites": [["Li", "4a", 0, 0, 0.25], ["Si", "8j", 0.2025, 0.3372, 0], ["B", "4b", 0.5, 0, 0.25], ["O", "8j", -0.0018, 0.7821, 0], ["O", "16k", 0.1815, 0.4226, 0.1559]], "relaxed_in": "r²SCAN", "starting_structure": "a calculated one from the Alexandria database"}, "values": {"r²SCAN_gap_without_the_coupling_eV": 6.0, "r²SCAN_gap_with_the_coupling_eV": 6.0, "valence_top_at": "zone-boundary point k = (0, 1, 0)", "conduction_bottom_at": "Γ", "valence_spin_splitting_meV": 0, "valence_spin_splitting_coefficient_α_eV_Å": 0, "conduction_spin_splitting_meV": 0, "conduction_spin_splitting_coefficient_α_eV_Å": 0}, "ground_state": {"method": "r²SCAN", "program": "dft", "energy_above_hull_meV_per_atom": 13, "magnetic_order": "none"}, "notes_on_the_results": {"notes": ["Without the coupling, neither edge is a threefold level that lies clear of the other bands, so no split-off energy is given.", "The remaining notes are on the crystal's structure and ground state.", "Another structure of this formula, a measured one (COD 1511474) in space group P2_1, lies 12 meV per atom below the crystal."]}, "run_times": {"this_property": ["r²SCAN+SOC single point with band energies (20 atoms, 45 k-points, with a search for the band edges over many further k-points): 13 s on 16 vCPUs (Intel Xeon)."]}}